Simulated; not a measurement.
{"formula": "Nb3Mo", "space_group": "P4/mmm", "property": "Bader charges", "method": {"name": "r²SCAN, with Bader's analysis of the density", "program": "our DFT code", "known_error": "In our tests on over 100 crystals, our DFT code's and VASP's mean charges of an element differed by 0.01 e in the median, and by about 0.3 e at most, in perchlorates, where our DFT code's match a calculation with all the electrons."}, "notes": ["Sites are numbered by element in the order of the structure's list, and are given only where an element's atoms differ by 0.05 e or more.", "A Bader charge is not an oxidation state: in a salt it's usually smaller, and in an alloy it also counts how the atoms share the space.", "Our own script averages the atoms' charges, and gives any maximum of the density on a bond between two like atoms of a non-metal or metalloid to those atoms.", "Electrons between the atoms, as in an electride, count as an atom's unless the density has a maximum there."], "structure": {"cell": {"a": 4.609, "c": 3.255}, "sites": [["Nb", "1a", 0, 0, 0], ["Nb", "2e", 0, 0.5, 0.5], ["Mo", "1c", 0.5, 0.5, 0]], "relaxed_in": "r²SCAN", "starting_structure": "a calculated one from the Alexandria database"}, "values": {"mean_charges_e": {"Nb": 0.23, "Mo": -0.68}, "charges_of_unlike_sites_e": {"Nb1": 0.1, "Nb2": 0.29}, "mean_basin_volumes_Å3": {"Nb": 16.6, "Mo": 19.3}}, "ground_state": {"method": "r²SCAN", "program": "our DFT code", "energy_above_hull_meV_per_atom": 25, "magnetic_order": "none"}, "run_times": {"this_property": ["Our DFT code, r²SCAN single point with Bader charges (4 atoms, 2,800 k-points): 17 s on 4 vCPUs (AMD EPYC)."]}}